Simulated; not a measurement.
{"formula": "Co3Cr3Te2O16", "space_group": "Cm", "property": "electric field gradients and quadrupole couplings", "method": {"name": "r²SCAN+U (U = 2.3 eV on Co and 1 eV on Cr)", "program": "dft", "known_error": "In our tests on 74 crystals, none a known magnet or with a U, 83 quadrupole couplings lay typically 10% from the measured ones, but small ones can be far off, and in four salts with nearly degenerate d orbitals Fe's Mössbauer splittings were mostly 1.6 to 3 times too large."}, "notes": ["The gradients are for atoms at rest. Vzz is the tensor's principal value of largest size. A coupling is the size of eQVzz/h, for the isotope's tabulated quadrupole moment Q (Stone, IAEA, INDC(NDS)-0833, 2021). A site's number counts its element's sites in the structure's order.", "Spin–orbit coupling is left out, which can move the gradients at and beside Te. In our tests it moved some heavy elements' by next to nothing, and Bi's in Bi₂Se₃ by over half.", "The gradients are those of the magnetic state, whose order, uneven filling of the orbitals or slight distortion can give a site a gradient or an asymmetry that the structure's symmetry forbids. Where it makes a site's atoms differ, the largest is given. An NQR line leaves out the hyperfine field of that order, which would split it.", "The remaining notes are on the crystal's structure and ground state.", "r²SCAN+U can choose the wrong magnetic order, or give one to a crystal that really has none."], "caution": "Some of these results are doubtful; see the notes after them.", "values": {"sites": {"Co1": {"Vzz_1e21_V_per_m2": -4.39, "asymmetry": 0.31, "Vzz_axis": "towards a neighbouring O", "isotope": "59Co", "quadrupole_coupling_size_MHz": 44.6, "highest_NQR_line_MHz": 9.46}, "Co2": {"Vzz_1e21_V_per_m2": -5.28, "asymmetry": 0.26, "Vzz_axis": "towards a neighbouring O", "isotope": "59Co", "quadrupole_coupling_size_MHz": 53.6, "highest_NQR_line_MHz": 11.4}, "Cr1": {"Vzz_1e21_V_per_m2": 7.27, "asymmetry": 0.26, "isotope": "53Cr", "quadrupole_coupling_size_MHz": 26.4, "highest_NQR_line_MHz": 13.3}, "Cr2": {"Vzz_1e21_V_per_m2": -4.9, "asymmetry": 0.9, "isotope": "53Cr", "quadrupole_coupling_size_MHz": 17.8, "highest_NQR_line_MHz": 10.0}, "Te1": {"Vzz_1e21_V_per_m2": -6.54, "asymmetry": 0.14}, "Te2": {"Vzz_1e21_V_per_m2": -5.68, "asymmetry": 0.07}, "O1": {"Vzz_1e21_V_per_m2": 12.6, "asymmetry": 0.98, "isotope": "17O", "quadrupole_coupling_size_MHz": 7.81, "highest_NQR_line_MHz": 2.07}, "O2": {"Vzz_1e21_V_per_m2": 4.62, "asymmetry": 0.77, "isotope": "17O", "quadrupole_coupling_size_MHz": 2.86, "highest_NQR_line_MHz": 0.785}, "O3": {"Vzz_1e21_V_per_m2": -2.64, "asymmetry": 0.57, "isotope": "17O", "quadrupole_coupling_size_MHz": 1.64, "highest_NQR_line_MHz": 0.465}, "O4": {"Vzz_1e21_V_per_m2": 12.2, "asymmetry": 0.64, "isotope": "17O", "quadrupole_coupling_size_MHz": 7.55, "highest_NQR_line_MHz": 2.12}, "O5": {"Vzz_1e21_V_per_m2": -6.58, "asymmetry": 0.03, "isotope": "17O", "quadrupole_coupling_size_MHz": 4.07, "highest_NQR_line_MHz": 1.22}, "O6": {"Vzz_1e21_V_per_m2": 7.87, "asymmetry": 0.87, "isotope": "17O", "quadrupole_coupling_size_MHz": 4.87, "highest_NQR_line_MHz": 1.32}, "O7": {"Vzz_1e21_V_per_m2": 7.15, "asymmetry": 0.62, "isotope": "17O", "quadrupole_coupling_size_MHz": 4.43, "highest_NQR_line_MHz": 1.25}, "O8": {"Vzz_1e21_V_per_m2": -4.54, "asymmetry": 0.95, "isotope": "17O", "quadrupole_coupling_size_MHz": 2.81, "highest_NQR_line_MHz": 0.749}, "O9": {"Vzz_1e21_V_per_m2": 12.7, "asymmetry": 0.78, "isotope": "17O", "quadrupole_coupling_size_MHz": 7.87, "highest_NQR_line_MHz": 2.16}, "O10": {"Vzz_1e21_V_per_m2": 12.5, "asymmetry": 0.82, "isotope": "17O", "quadrupole_coupling_size_MHz": 7.74, "highest_NQR_line_MHz": 2.11}, "O11": {"Vzz_1e21_V_per_m2": 7.56, "asymmetry": 0.95, "isotope": "17O", "quadrupole_coupling_size_MHz": 4.68, "highest_NQR_line_MHz": 1.25}, "O12": {"Vzz_1e21_V_per_m2": 6.42, "asymmetry": 0.99, "isotope": "17O", "quadrupole_coupling_size_MHz": 3.97, "highest_NQR_line_MHz": 1.05}}}, "structure": {"cell": {"a": 9.903, "b": 5.76, "c": 9.03, "beta": 91.71}, "sites": [["Co", "2a", 0, 0, 0], ["Co", "4b", 0.0846, 0.2559, 0.4998], ["Cr", "2a", 0.3402, 0, 0.4863], ["Cr", "4b", 0.2555, 0.2564, 0.9922], ["Te", "2a", 0.5097, 0, 0.2203], ["Te", "2a", 0.8424, 0, 0.7173], ["O", "2a", 0.0078, 0, 0.6137], ["O", "2a", 0.1687, 0, 0.9105], ["O", "2a", 0.1693, 0, 0.4108], ["O", "2a", 0.343, 0, 0.1119], ["O", "2a", 0.5021, 0, 0.5997], ["O", "2a", 0.6528, 0, 0.3767], ["O", "2a", 0.6908, 0, 0.8592], ["O", "2a", 0.8383, 0, 0.1021], ["O", "4b", 0.0894, 0.2511, 0.1151], ["O", "4b", 0.2574, 0.2509, 0.6119], ["O", "4b", 0.4155, 0.2813, 0.8698], ["O", "4b", 0.4312, 0.2213, 0.3658]], "relaxed_in": "r²SCAN+U (U = 2.3 eV on Co and 1 eV on Cr)", "starting_structure": "a calculated one from the Materials Project"}, "ground_state": {"method": "r²SCAN+U", "program": "dft", "energy_above_hull_meV_per_atom": 113, "magnetic_order": "ferromagnetic", "kind_of_order_is_decided_in_this_method": false}, "notes_on_the_results": {"notes": ["By Löwdin's projections, Co1's d orbitals hold 7.25 electrons, and dxy + dx²−y² − (dxz + dyz)/2 − dz² is −0.04, with z along the axis of Vzz; Co2's d orbitals hold 7.23 electrons, and dxy + dx²−y² − (dxz + dyz)/2 − dz² is −0.09, with z along the axis of Vzz. These counts move charge from anions to cations, so they compare only between sites with like neighbours, and to about 0.03 electron. A positive imbalance makes Vzz more positive, but uneven p orbitals, which aren't counted, often outweigh it.", "Where the asymmetry is near 1, Vzz's sign and axis say little.", "The remaining notes are on the crystal's structure and ground state.", "The magnetic order is undecided, since the lowest states are too close to rank with confidence.", "The electrons with a U may settle in several states, and this is the lowest that a search found in this cell.", "In our tests on oxides of tetravalent or pentavalent Cr, so narrow a gap in r²SCAN with a U was typically a quarter of HSE06's. So it may be several times too narrow, though the only one that we could set against measurement was too wide."]}, "run_times": {"this_property": ["r²SCAN+U single point with electric field gradients (24 atoms, 180 k-points, spin-polarised): 3.5 min on 16 vCPUs (Intel Xeon).", "r²SCAN+U single point (24 atoms, 180 k-points, spin-polarised): 2.4 min on 16 vCPUs (Intel Xeon).", "Together these used 96 vCPU-minutes."]}}